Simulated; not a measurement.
{"formula": "Rb2(O2)F6", "space_group": "P1", "property": "orbital make-up of the electronic states", "method": {"name": "r²SCAN, with Löwdin's projections of the states", "program": "our DFT code", "known_error": "In our tests on 61 crystals, our DFT code and VASP agreed within 0.05 eV on a centre and 1 point on a share nine times in ten, but another choice of orbitals often changes a share by 10 to 60% of itself, and typically moves a centre by 0.1 eV, or by 0.3 for an early metal's d and 0.7 for a metal's p."}, "notes": ["Our DFT code projects the states on free atoms' orbitals, made orthogonal by Löwdin's method, and our own script averages over energy, so counts and shares are approximate.", "A shell's centre is the mean energy of the middle 80% of its filled states, over all its element's atoms, and its marks are the means around their 10% and 90% points. Its count includes its share of the bonds, so a formally empty shell has one too.", "What a shell has below the lowest energy that is counted, as in the 2s bands of N, O and F, is left out, so its count can be short.", "Energies are from the valence-band top, and states are counted down to −12 eV, or −17 for Rb 4p. A shell may have gaps between its marks, so its centre is a mean and needn't be a level. Weight in a distant band can pull a mark far out, and the centre too.", "The shares of the highest filled and the lowest empty state are means over any states that are degenerate with them. Those within 0.3 eV can differ, since a flatter band nearby can outweigh that state.", "The rest of the states lies in shells that aren't named, such as most elements' outer s, or in no orbital, as between the atoms. Most metals' empty p shells aren't projected on, so their neighbours' counts and shares take in part of that weight.", "These states are calculated without spin–orbit coupling, which would split Rb 4p.", "The remaining notes are on the crystal's structure and ground state.", "DFT overbinds the F₃⁻ ion. In our test of the free ion, F⁻ and F₂ bind by 1.03 eV in CCSD(T), but by 1.76 in r²SCAN and 1.24 in HSE06. So a crystal that holds it can seem more stable than it is, by about that difference for each ion. In our tests on three salts of Br₃⁻ and I₃⁻, which are measured from the solid halogens, r²SCAN and HSE06 differed by under 0.1 eV, against 0.6 to 0.7 for those of F₃⁻.", "The gap of a halide in r²SCAN is typically 25 to 35% too narrow, by our tests."], "caution": "The crystal's structure or ground state is in some doubt; see the notes after the results.", "structure": {"cell": {"a": 5.248, "b": 5.736, "c": 6.447, "alpha": 69.37, "beta": 89.7, "gamma": 87.97}, "sites": [["Rb", "1a", 0, 0, 0], ["Rb", "1a", 0.5001, 0.4174, 0.2389], ["O", "1a", 0.5581, 0.8075, 0.5992], ["O", "1a", 0.7231, 0.6569, 0.639], ["F", "1a", 0.0141, 0.2276, 0.3341], ["F", "1a", 0.0477, 0.9946, 0.5672], ["F", "1a", 0.5138, 0.9034, 0.272], ["F", "1a", 0.6054, 0.3709, 0.7162], ["F", "1a", 0.4992, 0.8604, 0.8616], ["F", "1a", 0.9934, 0.4797, 0.0686]], "relaxed_in": "r²SCAN", "starting_structure": "a calculated one from the Open Quantum Materials Database"}, "values": {"filled_shells": {"Rb 4p": {"electrons_per_atom": 6.0, "centre_eV": -7.18, "lower_mark_eV": -7.4, "upper_mark_eV": -6.9}, "O 2p": {"electrons_per_atom": 3.4, "centre_eV": -6.82, "lower_mark_eV": -8.5, "upper_mark_eV": -1.8}, "F 2p": {"electrons_per_atom": 5.4, "centre_eV": -1.72, "lower_mark_eV": -4.7, "upper_mark_eV": -0.5}}, "shares_within_0.3_eV_of_the_valence_band_top_percent": {"F 2p": 93, "O 2p": 4, "the rest": 3}, "shares_within_0.3_eV_of_the_conduction_band_bottom_percent": {"F 2p": 55, "O 2p": 43, "the rest": 3}, "shares_of_the_highest_filled_state_percent": {"F 2p": 95, "O 2p": 2, "the rest": 3}, "shares_of_the_lowest_empty_state_percent": {"F 2p": 58, "O 2p": 40, "the rest": 3}}, "ground_state": {"method": "r²SCAN", "program": "our DFT code", "energy_above_hull_meV_per_atom": 27, "magnetic_order": "none"}, "notes_on_the_results": {"notes": ["The highest energy at which Rb 4p holds most of the states is −6.94 eV, and the next band begins 0.95 eV above that.", "The remaining notes are on the crystal's structure and ground state.", "The crystal's relaxation moved far from the starting structure."]}, "run_times": {"this_property": ["Our DFT code, r²SCAN single point with density of states (10 atoms, 100 k-points, 1,089-point k-mesh for the density of states): 72 s on 16 vCPUs (Intel Xeon)."]}}